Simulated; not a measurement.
{"formula": "ZnV2O6", "space_group": "Pbcn", "property": "point defect", "of": {"defect": "Zn vacancy"}, "method": {"name": "r²SCAN supercell at one k-point, searched from several starting structures in PBEsol, corrected for its size, and set against HSE06's band edges", "program": "VASP 6.6.1, with our DFT code for the band edges and the permittivity, and pydefect 0.10.1 for the correction", "known_error": "This sort of defect wasn't checked systematically, but donors' levels deeper than 0.1 eV were 0.4 eV from measured ones on average, and anion vacancies' 0.6 eV; formation energies were 0.5 eV off for Schottky and Frenkel pairs, nearly all in halides, and a like calculation of neutral oxygen vacancies was 0.8 eV off."}, "notes": ["Charges from +4 to −2 were calculated, in a supercell of 144 atoms whose images lie 11.1 Å apart. There, at one mean-value k-point, away from Γ, VASP relaxed 45 defect structures with PBEsol, and then, with r²SCAN, the best at each charge that the defect held. A relaxation stops, often at its first step in the second functional, once it is predicted to gain under 4 meV more in the first or 8 meV in the second, and that gain is counted. One that runs out of steps may have up to 50 meV left. The size correction (after Kumagai and Oba) uses a static permittivity of 22 to 34 by axis.", "At a charge of 0 or above, the vacancy's holes can bond the anions around it in many ways. So further starting structures brought those anions together, or moved one towards the empty site. The most promising new structures, if any, were also relaxed in r²SCAN, and count where it finds them clearly lower. A still lower one isn't ruled out.", "The remaining notes are on the crystal's structure and ground state.", "In our tests on thirteen oxides of pentavalent V, the gap in r²SCAN was from 13% narrower than the measured one to 30% wider, and more often wider."], "caution": "Some of these results are doubtful; see the notes after them.", "values": {"host_band_gap_eV": 3.51, "stable_charges": [4, 2, -2], "further_charges_may_be_stable": true, "transition_levels": [{"charges": "+4/+2", "above_valence_band_eV": 0.62, "below_conduction_band_eV": 2.88}, {"charges": "+2/-2", "above_valence_band_eV": 1.3, "below_conduction_band_eV": 2.21}], "formation_energy_with_fermi_level_at_valence_band_top_eV": {"+4": -0.76, "+3": -0.11, "+2": 0.49, "+1": 2.1, "0": 3.81, "-2": 5.69}, "formation_energy_with_fermi_level_in_mid_gap_eV": 2.19, "growth_for_these_energies": {"favours_the_defect": "most", "chemical_potentials_from_elements_at_0_K_eV": {"Zn": -2.57}, "in_equilibrium_with": ["the phases into which the crystal would decompose, in its place", "O₂ gas at 1000 K and 1 bar", "solid Zn₂V₂O₇ from the Materials Project", "solid V₂O₅ from our own calculations"]}, "opposite_growth": {"chemical_potentials_from_elements_at_0_K_eV": {"Zn": -2.27}, "in_equilibrium_with": ["the phases into which the crystal would decompose, in its place", "solid Zn₂V₂O₇ from the Materials Project", "solid V₂O₅ from our own calculations", "solid V₆O₁₃ from the Materials Project"], "adds_to_formation_energy_eV": 0.3}, "unpaired_electrons": {"+4": 0, "+2": 2, "-2": 0}, "capture_of_a_carrier": {"charge_before": 2, "captures": "electron", "zero_phonon_line_eV": 1.9, "relaxation_energy_eV": 0.94, "mean_phonon_energy_meV": null, "huang_rhys_factor": null, "classical_barrier_to_nonradiative_capture_eV": null, "emission_peak_if_radiative_eV": 0.96, "emission_width_at_300_K_eV": 0.63}}, "structure": {"cell": {"a": 13.515, "b": 5.589, "c": 4.778}, "sites": [["Zn", "4c", 0, 0.188, 0.25], ["V", "8d", 0.1627, 0.3158, 0.7464], ["O", "8d", 0.0837, 0.1247, 0.5988], ["O", "8d", 0.0984, 0.3997, 0.0516], ["O", "8d", 0.2467, 0.3644, 0.4046]], "relaxed_in": "r²SCAN", "starting_structure": "a calculated one from the Materials Cloud three-dimensional crystals database, as copied in the data set Massive Atomic Diversity"}, "ground_state": {"method": "r²SCAN", "program": "our DFT code", "energy_above_hull_meV_per_atom": 11, "magnetic_order": "none"}, "notes_on_the_results": {"notes": ["Aligned by the mean electrostatic potential, HSE06's valence-band top lies 0.64 eV below r²SCAN's, and its conduction-band bottom 0.45 eV above r²SCAN's, whose gap is 2.41 eV with the supercell's settings. Unless it is said below, a deep level stays put while those edges move, so its depth changes by that edge's shift.", "The level (+4/+2) takes more than one electron at once, but there the charge +3 lies 0.02 eV higher, so near that a negative U isn't shown. The level (+2/−2) takes more than one electron at once (negative U), and there the charge +1 lies 0.31 eV higher, 0 lies 0.72 eV higher and −1 lies 0.72 eV higher with its hole self-trapped (and its self-interaction taken out).", "At a charge of −2, its 6 nearest O (at first 2.02 to 2.20 Å away) move about 0.1 Å outwards. At a charge of +2, with two unpaired electrons and 87% of the atoms' spin on two O, one O atom nearby moves 1.8 Å, into the empty site, and then has 1 O at 1.23 Å. At a charge of +4, one O atom nearby moves 2.9 Å, into the empty site, and then has 2 O at 1.29 to 1.36 Å.", "At a charge of 0 it or the atoms near it can rearrange, but the best such structure that was found misses being stable by 0.72 eV where it comes nearest: its 6 nearest O (at first 2.02 to 2.20 Å away) move by up to 0.1 Å outwards and 0.1 Å inwards, and two O have formed a bond of 1.45 Å.", "These energies put the crystal 11 meV per atom above its competing phases of other formulas, which is within the functional's error, so it is taken as level with them, which narrows the chemical potentials' range or fixes them.", "At a charge of +2 the defect can capture an electron from the conduction-band bottom, which frees 1.90 eV. The atoms then rearrange, by 12.4 amu^½ Å in mass-weighted distance, and give 0.94 eV to phonons, so the emission peaks at 0.96 eV. Of that relaxation, 0.18 eV is the correction for the cell's size, mostly for the ions' polarisation beyond it. The motion and its forces are only those within the cell. An atom moves by 1.5 Å or more, so that distance is too long if a like site lies nearer. By the forces that set off that motion, the phonons' mean energy is 63 meV, and so the Huang–Rhys factor is 15. That makes the band 0.57 eV wide at half its height in the cold, and 0.63 eV at 300 K. The two states' parabolas cross 0.25 eV up, which is the classical barrier to capture without light. Any error in HSE06's gap passes into these energies. This capture is at the level (+2/+1), 1.61 eV above the valence-band top and 1.90 eV below the conduction-band bottom. That isn't among the levels above, since the state at a charge of +1 misses being stable by 0.31 eV where it comes nearest. In that state, with one unpaired electron and 88% of the atoms' spin on two O, its 6 nearest O (at first 2.02 to 2.20 Å away) move by up to 0.1 Å outwards and 0.2 Å inwards, and two O have formed a bond of 1.31 Å. One pair of parabolas doesn't describe so long a move, so the phonons' energy, the Huang–Rhys factor and the barrier can't be trusted. The electron is taken from its band's edge, though by this method it first traps itself in this crystal, by 0.35 eV, which would lower the zero-phonon line by as much. In our tests in GaN, this method's emission peaks were 0.15 to 0.9 eV too low.", "With the Fermi level at the valence-band top, the formation energy is 5.11 eV at a charge of −1. By these runs that charge is never stable.", "O₂ is taken as no richer than at 1000 K and 1 bar, and all else is at 0 K. With the Fermi level less than 0.19 eV above the valence-band top, or less than 0.66 eV below the conduction-band bottom, its energy is below zero, so it would form until it had pushed the Fermi level back.", "The level (+4/+2) lies inside r²SCAN's own valence band, and would leave the gap if it moved with that edge to HSE06's. Each charge's spin was chosen at a k-point that splits degenerate levels, and in PBEsol unless another came close there, so a higher one may be the true one. Only the nearest neighbours are listed, so longer bonds may be left out. In such a compound of V, HSE06's gap may be too wide as well as too narrow, and the levels' depths err with it. The edges' error also passes into the formation energies of charged states, and of those with a shallow or localised carrier.", "The remaining notes are on the crystal's structure and ground state.", "Another structure of this formula, one from the Materials Project in space group C2/m, lies 6 meV per atom below the crystal."]}, "run_times": {"this_property": ["Our DFT code, r²SCAN single point (36 atoms, 24 k-points): 17 s on 4 vCPUs (AMD EPYC).", "Our DFT code, HSE06 single point with band energies (36 atoms, 24 k-points, bands at 6 k-points): 4.4 min on 16 vCPUs (AMD EPYC).", "Our DFT code, r²SCAN single point with band energies (36 atoms, 64 k-points, bands at 4 k-points): 8 s on 16 vCPUs (AMD EPYC).", "Our DFT code, r²SCAN DFPT Γ-point phonons, permittivity and Born charges with their ground state (36 atoms, 40 k-points, further k-points of its own for the field's response): 1.8 min on 16 vCPUs (AMD EPYC).", "pydefect, finite-size charge corrections, 50 runs: 2 to 7 s each on 4 vCPUs, summing to 2.1 min.", "Its runs, timed or not, include those on the perfect crystal, and any on an element, but not those behind its hull of competing phases."]}}